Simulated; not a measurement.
{"formula": "NiS2", "space_group": "Pa-3", "property": "the gap and the moments in HISS, a hybrid with two range separations", "method": {"name": "a middle-range hybrid, starting from the crystal as relaxed in r²SCAN", "program": "dft", "run_in": "HISS", "in_general": "HISS has exact exchange only at middle range (Lucero et al., 2012). Spin–orbit coupling and zero-point motion are left out. Allowing for those, in our tests it usually beat HSE06 in main-group semiconductors above 1.5 eV (tetrahedral ones mostly within 0.3), copper and silver halides, and wide-gap ionic crystals, though there it stays too narrow. Narrower gaps were too wide, and transition-metal oxides' by up to 3 eV. The DFT code gives the levels and the moments, and our own scripts find the band edges among them.", "caveats": ["The authors of HISS fitted its three parameters partly to the band gaps of a small set of solids, and this crystal may have been among them."]}, "notes": ["The DFT code calculated the crystal as relaxed in r²SCAN, with no atom moved and in its magnetic order, in HISS, which has exact exchange only at middle range, on PBE: at most 36%, where two electrons are 0.8 Å apart, and none where they meet or are far apart."], "structure": {"cell": {"a": 5.695}, "sites": [["Ni", "4a", 0, 0, 0], ["S", "8c", 0.3953, 0.3953, 0.3953]], "relaxed_in": "r²SCAN", "starting_structure": "a measured one from the Crystallography Open Database"}, "values": {"band_gap_by_HISS_in_eV": 3.07, "excess_of_the_least_direct_gap_over_the_band_gap_by_HISS_in_eV": 0.21}, "notes_on_the_results": {"notes": ["Band gap (HISS): 3.07 eV, indirect. The least direct gap is 3.28 eV. That is in the zone of the magnetic cell, which is twice as large as the crystal's primitive cell and folds its bands. r²SCAN's own gap is 0.55 eV, and its least direct gap is 0.82 eV.", "Moments in HISS: Ni 1.56 (1.30 before) μB, with a net moment of 0.00 μB per formula unit."]}, "run_times": {"this_calculation": ["HISS single point with band energies (24 atoms, 3×3×3 k-mesh, bands at 5 k-points, spin-polarised): 7.3 min on 16 vCPUs (Intel Xeon)."]}}